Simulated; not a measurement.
{"formula": "HfRuZn4", "space_group": "F-43m", "property": "Mössbauer parameters", "of": {"nucleus": "99Ru"}, "method": {"name": "r²SCAN", "program": "dft", "known_error": "In our tests its isomer shifts missed 11 measured ones by 0.06 mm/s on average, of a range of 1.9."}, "notes": ["The parameters are for atoms at rest. Velocities are for the γ ray of 89.4 keV.", "The isomer shift is against Ru metal, from the density at the nucleus by a straight line that is fitted to the measured shifts of 11 sites. Four of those are complex ions, which we calculated in salts of our own choice.", "The values leave out spin–orbit coupling.", "The remaining notes are on the crystal's structure and ground state.", "In an intermetallic compound, boride, carbide or silicide of a transition metal, the gap in r²SCAN can be too wide as well as too narrow."], "structure": {"cell": {"a": 6.984}, "sites": [["Hf", "4a", 0, 0, 0], ["Ru", "4c", 0.25, 0.25, 0.25], ["Zn", "16e", 0.6244, 0.6244, 0.6244]], "relaxed_in": "r²SCAN", "starting_structure": "a calculated one from the Open Quantum Materials Database"}, "values": {"sites": {"Ru": {"isomer_shift_mm_per_s": -0.62, "quadrupole_coupling_mm_per_s": 0}}}, "ground_state": {"method": "r²SCAN", "program": "dft", "energy_above_hull_meV_per_atom": 0, "magnetic_order": "none"}, "notes_on_the_results": {"notes": ["By Löwdin's projections, Ru's d orbitals hold 7.74 electrons. These counts move charge from anions to cations, so they compare only between sites with like neighbours, and to about 0.03 electron."]}, "run_times": {"this_property": ["r²SCAN single point with electric field gradients (6 atoms, 432 k-points): 6 s on 4 vCPUs (AMD EPYC).", "r²SCAN single point (6 atoms, 432 k-points): 7 s on 4 vCPUs (AMD EPYC).", "Together these used 52 vCPU-seconds."]}}